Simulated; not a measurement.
{"formula": "Sr2ZnSbP", "space_group": "P2_1/m", "property": "point defect", "of": {"defect": "Sr on Zn's site"}, "method": {"name": "r²SCAN+rVV10 supercell at one k-point, searched from several starting structures in PBEsol, corrected for its size, and set against HSE06's band edges", "program": "VASP 6.6.1, with our DFT code for the band edges and the permittivity, and pydefect 0.10.1 for the correction"}, "notes": ["Charges from +2 to −2 were calculated, in a supercell of 50 atoms whose images lie 11.1 Å apart. There, at one mean-value k-point, away from Γ, VASP relaxed 17 defect structures with PBEsol, and then, with r²SCAN+rVV10, the best at each charge that the defect held. A relaxation stops, often at its first step in the second functional, once it is predicted to gain under 4 meV more in the first or 8 meV in the second, and that gain is counted. One that runs out of steps may have up to 50 meV left. The size correction (after Kumagai and Oba) uses a static permittivity of 12.8 to 18.1 by axis.", "An electron that might trap itself beside it wasn't sought. Only the nearest neighbours are listed, so longer bonds may be left out.", "The remaining notes are on the crystal's structure and ground state.", "Without spin–orbit coupling, a narrow gap in r²SCAN+rVV10 of a compound of Sb, Te, Hg or Tl can be too wide as well as too narrow."], "caution": "Some of these results are doubtful; see the notes after them.", "structure": {"cell": {"a": 7.528, "b": 4.423, "c": 9.309, "beta": 106.76}, "sites": [["Sr", "2e", 0.1894, 0.25, 0.3951], ["Sr", "2e", 0.2263, 0.25, 0.9698], ["Zn", "2e", 0.5143, 0.25, 0.7379], ["Sb", "2e", 0.6901, 0.25, 0.3018], ["P", "2e", 0.8259, 0.25, 0.8234]], "relaxed_in": "r²SCAN+rVV10", "starting_structure": "a calculated one from the Alexandria database"}, "values": {"host_band_gap_eV": 0.99, "stable_charges": [0], "transition_levels": [], "formation_energy_with_fermi_level_at_valence_band_top_eV": {"0": 1.6}, "formation_energy_with_fermi_level_in_mid_gap_eV": 1.6, "growth_for_these_energies": {"favours_the_defect": "most", "chemical_potentials_from_elements_at_0_K_eV": {"Sr": -1.39, "Zn": -0.13}, "in_equilibrium_with": ["the phases into which the crystal would decompose, in its place", "solid Sr₂ZnSb₂ (structure by analogy)", "solid Sr₄Sb₃ from OQMD", "solid Sr₄Zn₅₁ from the Materials Project"]}, "opposite_growth": {"chemical_potentials_from_elements_at_0_K_eV": {"Sr": -1.53, "Zn": -0.12}, "in_equilibrium_with": ["the phases into which the crystal would decompose, in its place", "solid Sr₂ZnP₂ from Alexandria", "solid SrZn₂P₂ from the Materials Project"], "adds_to_formation_energy_eV": 0.15}}, "ground_state": {"method": "r²SCAN+rVV10", "program": "our DFT code", "energy_above_hull_meV_per_atom": 9, "magnetic_order": "none"}, "notes_on_the_results": {"notes": ["Aligned by the mean electrostatic potential, HSE06's valence-band top lies 0.22 eV below r²SCAN+rVV10's, and its conduction-band bottom 0.13 eV above r²SCAN+rVV10's, whose gap is 0.65 eV with the supercell's settings. These values leave out spin–orbit coupling, which narrows the ground state's gap by 0.03 eV. Unless it is said below, a deep level stays put while those edges move, so its depth changes by that edge's shift.", "The defect is neutral at every Fermi level, with no level in the gap.", "At a charge of 0, it has 1 P at 2.77 Å, 3 Sb at 3.17 to 3.42 Å and 1 Sr at 3.18 Å, where Zn had 1 P at 2.25 Å and 2 Sb at 2.66 Å, and lies 1.3 Å off the site.", "These energies put the crystal 9 meV per atom above its competing phases of other formulas, which is within the functional's error, so it is taken as level with them, which narrows the chemical potentials' range or fixes them.", "With the Fermi level at the valence-band top, the formation energy is 3.01 eV at a charge of +2. By these runs that charge is never stable, and in a larger cell the defect may not keep it.", "The supercell's shape and volume were held, and the strain around this Sr reaches its images, so the formation energies may be too high or too low."], "on_the_method": {"known_error": "This sort of defect wasn't checked systematically, but donors' levels deeper than 0.1 eV were 0.4 eV from measured ones on average, and anion vacancies' 0.6 eV; formation energies were 0.5 eV off for Schottky and Frenkel pairs, nearly all in halides, and a like calculation of neutral oxygen vacancies was 0.8 eV off."}}, "run_times": {"this_property": ["Our DFT code, r²SCAN single point, 2 runs (10 atoms): 16 s (36 k-points) and 20 s (140 k-points) on 4 vCPUs (AMD EPYC).", "Our DFT code, r²SCAN single point with band energies (10 atoms, 72 k-points, bands at 134 k-points): 14 s on 16 vCPUs (AMD EPYC).", "Our DFT code, r²SCAN single point with band energies, 2 runs (10 atoms, 72 k-points): 12 s (bands at 16 k-points) and 14 s (bands at 15 k-points) on 4 vCPUs (AMD EPYC).", "Our DFT code, HSE06 single point with band energies (10 atoms, 48 k-points, bands at 1 k-point): 1.7 min on 16 vCPUs (Intel Xeon).", "Our DFT code, r²SCAN single point with band energies (10 atoms, 72 k-points, bands at 4 k-points): 16 s on 4 vCPUs (Intel Xeon).", "Our DFT code, r²SCAN DFPT Γ-point phonons, permittivity and Born charges with their ground state (10 atoms, 72 k-points, 216-point k-mesh for the density and further k-points of its own for the field's response): 2.6 min on 16 vCPUs (Intel Xeon).", "pydefect, finite-size charge corrections, 14 runs: 1 to 2 s each on 4 vCPUs (AMD EPYC), summing to 21 s.", "Its runs, timed or not, include those on the perfect crystal, and any on an element, but not those behind its hull of competing phases."]}}